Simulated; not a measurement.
{"formula": "Li5Mn3Fe2O10", "space_group": "P-1", "property": "magnetic ground state among collinear orders", "method": {"name": "r²SCAN+U (U = 1.7 eV on Mn and 2.5 eV on Fe)", "program": "dft", "known_error": "On oxides and halides with a U in our tests, it told rightly whether a magnet has a net moment or is an antiferromagnet in 158 of 184, missed measured ordered moments by 0.3 μB on average, and gave an order to 10 of 11 that really have none. Its competing phases and elements may have used any of our builds. Put on one zero, their energies agreed within 0.13 meV per atom in nine of ten, but about one magnetic run in fifty ended in another state."}, "notes": ["The moments are spins alone, and a site's is that within a sphere whose radius is about 0.4 of its atom's shortest bond.", "A label such as Mn1 counts that element's sites, in the structure's order.", "In our tests on oxides, the gap in r²SCAN with a U missed measured ones by 0.5 eV on average, and was about as often too wide as too narrow."], "caution": "Some of these results are doubtful; see the notes after them.", "values": {"magnetic_order": "antiferromagnetic", "kind_of_order_is_decided_in_this_method": true, "net_moment_μB_per_formula_unit": 0.0, "site_moments_μB": {"Mn1": [3.44, -3.44], "Mn2": [3.28, -3.28], "Fe": [3.88, -3.88], "O1": [0.08, -0.08], "O2": [0.03, -0.03], "O3": [0.07, -0.07], "O4": [0.11, -0.11]}, "list_of_orders": [{"order": "the ground state's order (spins opposed in all of the Fe–Fe pairs at 2.79 Å, all of the Fe–Mn2 pairs at 2.94 Å, none of the Mn1–Mn2 pairs at 2.95 Å, none at 4.20 Å and all of the Fe–Mn1 pairs at 4.29 Å)", "energy_meV_per_magnetic_atom": -42}, {"order": "Fe opposed to Mn (spins opposed in none of the Fe–Fe pairs at 2.79 Å, all of the Fe–Mn2 pairs at 2.94 Å, none of the Mn1–Mn2 pairs at 2.95 Å, none at 4.20 Å and all of the Fe–Mn1 pairs at 4.29 Å)", "energy_meV_per_magnetic_atom": -41}, {"order": "spins opposed in none of the Fe–Fe pairs at 2.79 Å, all of the Fe–Mn2 pairs at 2.94 Å, all of the Mn1–Mn2 pairs at 2.95 Å, none at 4.20 Å and all of the Fe–Mn1 pairs at 4.29 Å", "energy_meV_per_magnetic_atom": -35}, {"order": "spins opposed in all of the Fe–Fe pairs at 2.79 Å, all of the Fe–Mn2 pairs at 2.94 Å, all of the Mn1–Mn2 pairs at 2.95 Å, all at 4.20 Å and all of the Fe–Mn1 pairs at 4.29 Å", "energy_meV_per_magnetic_atom": -21}, {"order": "parallel spins", "energy_meV_per_magnetic_atom": 0}]}, "structure": {"cell": {"a": 5.142, "b": 5.168, "c": 7.71, "alpha": 103.97, "beta": 108.31, "gamma": 99.27}, "sites": [["Li", "1a", 0, 0, 0], ["Li", "2i", 0.2208, 0.1028, 0.7194], ["Li", "2i", 0.4251, 0.7107, 0.9164], ["Mn", "1g", 0, 0.5, 0.5], ["Mn", "2i", 0.3947, 0.1966, 0.395], ["Fe", "2i", 0.1989, 0.6037, 0.1863], ["O", "2i", 0.0321, 0.2672, 0.2723], ["O", "2i", 0.1887, 0.3634, 0.9483], ["O", "2i", 0.2181, 0.8203, 0.4635], ["O", "2i", 0.3868, 0.9575, 0.1637], ["O", "2i", 0.4104, 0.4229, 0.6424]], "relaxed_in": "r²SCAN+U (U = 1.7 eV on Mn and 2.5 eV on Fe)", "starting_structure": "a calculated one from the Materials Project"}, "ground_state": {"method": "r²SCAN+U", "program": "dft", "energy_above_hull_meV_per_atom": 38}, "notes_on_the_results": {"notes": ["By their coarse meshes of k-points, the list's energies can be several meV off.", "Spins are opposed in all of the Fe–Fe pairs at 2.77 Å and in all of the Fe–Mn2 pairs at 2.93 Å. The pairs that O bridges at over 140° are Mn–O–Mn at 4.22 Å (170°), all parallel; and Fe–O–Mn at 4.26 Å (171°), all opposed.", "This is the lowest state found from 38 collinear starts. The list's distances and energies, per Mn or Fe atom, are from rougher runs with fewer k-points, on the structure relaxed from parallel spins. With the two compared states relaxed and with the full k-points, this state lies 44 meV per Mn or Fe atom below parallel spins. The list leaves out further states, from −35 up.", "The electrons with a U may settle in several states, and this is the lowest that a search found in this cell."]}}